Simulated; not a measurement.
{"formula": "TiMnRhAl", "space_group": "I-4m2", "property": "magnetic ground state among collinear orders", "method": {"name": "r²SCAN", "program": "dft", "known_error": "On insulators without a U in our tests, it told rightly whether a magnet has a net moment or is an antiferromagnet in 124 of 135, missed measured ordered moments by 0.4 μB on average, and gave an order to 9 of 22 that really have none. Its competing phases and elements may have used any of our builds. Put on one zero, their energies agreed within 0.13 meV per atom in nine of ten, but about one magnetic run in fifty ended in another state."}, "notes": ["The moments are spins alone, and a site's is that within a sphere whose radius is about 0.4 of its atom's shortest bond."], "caution": "Some of these results are doubtful; see the notes after them.", "values": {"magnetic_order": "antiferromagnetic", "kind_of_order_is_decided_in_this_method": true, "net_moment_μB_per_formula_unit": 0.0, "site_moments_μB": {"Mn": [3.55, -3.55]}, "list_of_orders": [{"order": "spins opposed in 2/3 of the Mn–Mn pairs at 4.33 Å and none at 6.13 Å", "energy_meV_per_magnetic_atom": -111}, {"order": "the ground state's order (spins opposed in 2/3 of the Mn–Mn pairs at 4.33 Å and 1/3 at 6.13 Å)", "energy_meV_per_magnetic_atom": -110}, {"order": "spins opposed in half of the Mn–Mn pairs at 4.33 Å and all at 6.13 Å", "energy_meV_per_magnetic_atom": -48}, {"order": "parallel spins on Mn with Ti opposed", "energy_meV_per_magnetic_atom": 0}]}, "structure": {"cell": {"a": 4.413, "c": 5.89}, "sites": [["Ti", "2a", 0, 0, 0], ["Mn", "2c", 0, 0.5, 0.25], ["Rh", "2d", 0, 0.5, 0.75], ["Al", "2b", 0, 0, 0.5]], "relaxed_in": "r²SCAN", "starting_structure": "a calculated one from the Open Quantum Materials Database"}, "ground_state": {"method": "r²SCAN", "program": "dft", "energy_above_hull_meV_per_atom": 27}, "notes_on_the_results": {"notes": ["By their coarse meshes of k-points, the list's energies can be several meV off.", "The crystal's relaxation began in space group F-43m with 4 atoms in the primitive cell, and didn't keep that symmetry.", "Spins are opposed in half of the Mn–Mn pairs at 4.29 Å and in all at 4.41 Å. The spins form (111) layers 1.4 Å apart, two up and two down. In the usual cubic axes of the undistorted crystal, they are (210) layers.", "This is the lowest state found from 13 collinear starts. The list's distances and energies, per Mn, are from rougher runs with fewer k-points, on one structure from earlier in the search, far from the final one. With the two compared states relaxed and with the full k-points, this state lies 141 meV per Mn below the state whose large Mn spins are parallel. The order that is lowest in the list ends 21 meV per Mn above this one.", "Calculated moments can open a gap as narrow as this crystal's in one that is really a metal, as r²SCAN's do in TaSe₂, though a real gap may also be wider."]}}